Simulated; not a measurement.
{"material": "amorphous Si₀.₈Ge₀.₂O₂ on 4H-SiC", "family": "amorphous insulators on GaN and silicon carbide", "design": {"channel": "4H-SiC", "host": "Si", "guest": "Ge", "share": 0.2, "nitrogen": 0}, "what": "one periodic stack of amorphous Si₀.₈Ge₀.₂O₂ and 4H-SiC(0001), with two interfaces", "formula": "C120Ge7H24O82Si148", "method": "Quenched from the melt with the learned potential PET-MAD, and partly relaxed in r²SCAN with the channel's inner planes held. The barriers use this stack's line-up, HSE06 edges for the channel, and dielectric-dependent PBE0 edges for the vibrating glass. The channel is two mirrored halves, whose backs are capped with hydrogen and face each other across a gap.", "check_against_measurements": {"summary": "Barriers for holes were compared with 18 photoemission values from three groups, mostly of simple oxides on GaN. A change of insulator within one group's values was 0.63 eV off, against 1.03 eV for predicting no change, but among the metal oxides alone it was hardly better than predicting no change. Barriers for electrons failed the same check (1.6 eV off, no better than no change), and oxynitrides, the interface's own dipole and the other properties are unchecked.", "properties": {"barrier for holes": {"bar": "missed, with an error in a change of 0.63 eV, where 0.5 was allowed and predicting no change gives 1.03", "least_change_taken_as_resolved": "0.65 eV"}}, "failed": {"barrier for electrons": "an error in a change of 1.63 eV, against a bar of 0.50 and 1.60 for predicting no change"}}, "known_limit": "Against 12 measured cases on GaN and SiC, ten of this method's conduction edges were within about 0.8 eV, as often high as low. MgO's was about 3 eV too low, and that of an oxide of Al and Ti 1.5 eV too high. So a change in the barrier for electrons between insulators was no better than predicting none.", "caveats": ["By our own rule, a cell is partly crystallised if its cations' strongest Bragg peak is over half a perfect crystal's. Glassy ones have 0.15 to 0.4 of it, and some lie between.", "The hybrid's gaps of these glasses can miss those of real films by about 2 eV either way. Silica's is 9.9 eV against a measured 8.9 (Afanas'ev and Stesmans, 2000), and MgO's barriers on GaN are 2.3 eV for holes and 0.1 for electrons, against a measured 1.2 and 2.8 (Supardan and colleagues, 2019)."], "against_photoemission": "This very pair wasn't compared. In the check's SiO₂ on 4H-SiC, the insulator's conduction edge over the channel's valence edge is 0.13 eV above one group's measured value, and the barrier for holes is 0.88 eV above one group's measured value. This design may miss by another amount.", "quench_ps": 13.8, "partly_crystallised": false, "strongest_bragg_peak_of_the_cations": 0.225, "barriers_ev": {"electrons": 1.087, "holes": 4.665}, "r2scan_gap_at_one_k_point_ev": 0.558, "largest_force_left_ev_angstrom": 0.058, "structure_from_learned_potential": {"lattice_angstrom": [[9.228, 5.328, 0.0], [-9.228, 5.328, 0.0], [0.0, 0.0, 46.188]], "sites_fractional": [["Si", 0.9897, 0.4978, 0.5942], ["Si", 0.1623, 0.8277, 0.5948], ["Si", 0.9993, 0.0025, 0.597], ["Si", 0.165, 0.3345, 0.5927], ["Si", 0.3308, 0.6654, 0.5915], ["Si", 0.3348, 0.165, 0.5939], ["Si", 0.4961, 0.4976, 0.5919], ["Si", 0.6627, 0.8312, 0.5923], ["Si", 0.4963, 0.9965, 0.5924], ["Si", 0.6639, 0.3332, 0.591], ["Si", 0.8286, 0.6638, 0.5926], ["Si", 0.8233, 0.1586, 0.5934], ["C", 0.1608, 0.6624, 0.5803], ["C", 0.3287, 0.9954, 0.5804], ["C", 0.1655, 0.1655, 0.5814], ["C", 0.3304, 0.4987, 0.5781], ["C", 0.4971, 0.8317, 0.5784], ["C", 0.4964, 0.3313, 0.579], ["C", 0.6634, 0.6654, 0.5796], ["C", 0.8334, 0.9978, 0.5801], ["C", 0.6619, 0.1645, 0.5789], ["C", 0.8302, 0.5, 0.5778], ["C", 0.998, 0.8346, 0.5819], ["C", 0.9932, 0.33, 0.5815], ["Si", 0.1651, 0.6659, 0.539], ["Si", 0.3323, 0.9989, 0.5391], ["Si", 0.1662, 0.166, 0.5396], ["Si", 0.3329, 0.4997, 0.5381], ["Si", 0.4996, 0.8331, 0.5382], ["Si", 0.499, 0.3328, 0.5384], ["Si", 0.6662, 0.6665, 0.5386], ["Si", 0.8342, 0.9997, 0.5391], ["Si", 0.666, 0.1662, 0.5384], ["Si", 0.8332, 0.5003, 0.538], ["Si", 0.9999, 0.8342, 0.5397], ["Si", 0.9984, 0.3328, 0.5394], ["C", 0.1667, 0.5, 0.5253], ["C", 0.3333, 0.8333, 0.5253], ["C", 0.1667, 1.0, 0.5253], ["C", 0.3333, 0.3333, 0.5253], ["C", 0.5, 0.6667, 0.5253], ["C", 0.5, 0.1667, 0.5253], ["C", 0.6667, 0.5, 0.5253], ["C", 0.8333, 0.8333, 0.5253], ["C", 0.6667, 1.0, 0.5253], ["C", 0.8333, 0.3333, 0.5253], ["C", 0.0, 0.6667, 0.5253], ["C", 0.0, 0.1667, 0.5253], ["Si", 0.1667, 0.5, 0.4843], ["Si", 0.3333, 0.8333, 0.4843], ["Si", 0.1667, 1.0, 0.4843], ["Si", 0.3333, 0.3333, 0.4843], ["Si", 0.5, 0.6667, 0.4843], ["Si", 0.5, 0.1667, 0.4843], ["Si", 0.6667, 0.5, 0.4843], ["Si", 0.8333, 0.8333, 0.4843], ["Si", 0.6667, 1.0, 0.4843], ["Si", 0.8333, 0.3333, 0.4843], ["Si", 0.0, 0.6667, 0.4843], ["Si", 0.0, 0.1667, 0.4843], ["C", 0.1667, 0.6667, 0.4706], ["C", 0.3333, 0.0, 0.4706], ["C", 0.1667, 0.1667, 0.4706], ["C", 0.3333, 0.5, 0.4706], ["C", 0.5, 0.8333, 0.4706], ["C", 0.5, 0.3333, 0.4706], ["C", 0.6667, 0.6667, 0.4706], ["C", 0.8333, 0.0, 0.4706], ["C", 0.6667, 0.1667, 0.4706], ["C", 0.8333, 0.5, 0.4706], ["C", 0.0, 0.8333, 0.4706], ["C", 0.0, 0.3333, 0.4706], ["Si", 0.1667, 0.6667, 0.4298], ["Si", 0.3333, 0.0, 0.4298], ["Si", 0.1667, 0.1667, 0.4298], ["Si", 0.3333, 0.5, 0.4298], ["Si", 0.5, 0.8333, 0.4298], ["Si", 0.5, 0.3333, 0.4298], ["Si", 0.6667, 0.6667, 0.4298], ["Si", 0.8333, 0.0, 0.4298], ["Si", 0.6667, 0.1667, 0.4298], ["Si", 0.8333, 0.5, 0.4298], ["Si", 0.0, 0.8333, 0.4298], ["Si", 0.0, 0.3333, 0.4298], ["C", 1.0, 0.5, 0.4163], ["C", 0.1667, 0.8333, 0.4163], ["C", 0.0, 0.0, 0.4163], ["C", 0.1667, 0.3333, 0.4163], ["C", 0.3333, 0.6667, 0.4163], ["C", 0.3333, 0.1667, 0.4163], ["C", 0.5, 0.5, 0.4163], ["C", 0.6667, 0.8333, 0.4163], ["C", 0.5, 1.0, 0.4163], ["C", 0.6667, 0.3333, 0.4163], ["C", 0.8333, 0.6667, 0.4163], ["C", 0.8333, 0.1667, 0.4163], ["Si", 1.0, 0.5, 0.3753], ["Si", 0.1667, 0.8333, 0.3753], ["Si", 0.0, 0.0, 0.3753], ["Si", 0.1667, 0.3333, 0.3753], ["Si", 0.3333, 0.6667, 0.3753], ["Si", 0.3333, 0.1667, 0.3753], ["Si", 0.5, 0.5, 0.3753], ["Si", 0.6667, 0.8333, 0.3753], ["Si", 0.5, 1.0, 0.3753], ["Si", 0.6667, 0.3333, 0.3753], ["Si", 0.8333, 0.6667, 0.3753], ["Si", 0.8333, 0.1667, 0.3753], ["C", 0.1667, 0.6667, 0.3616], ["C", 0.3333, 0.0, 0.3616], ["C", 0.1667, 0.1667, 0.3616], ["C", 0.3333, 0.5, 0.3616], ["C", 0.5, 0.8333, 0.3616], ["C", 0.5, 0.3333, 0.3616], ["C", 0.6667, 0.6667, 0.3616], ["C", 0.8333, 0.0, 0.3616], ["C", 0.6667, 0.1667, 0.3616], ["C", 0.8333, 0.5, 0.3616], ["C", 0.0, 0.8333, 0.3616], ["C", 0.0, 0.3333, 0.3616], ["H", 0.1667, 0.6667, 0.3384], ["H", 0.3333, 0.0, 0.3384], ["H", 0.1667, 0.1667, 0.3384], ["H", 0.3333, 0.5, 0.3384], ["H", 0.5, 0.8333, 0.3384], ["H", 0.5, 0.3333, 0.3384], ["H", 0.6667, 0.6667, 0.3384], ["H", 0.8333, 0.0, 0.3384], ["H", 0.6667, 0.1667, 0.3384], ["H", 0.8333, 0.5, 0.3384], ["H", 0.0, 0.8333, 0.3384], ["H", 0.0, 0.3333, 0.3384], ["Si", 0.0104, 0.507, 0.9984], ["Si", 0.1686, 0.836, 0.0001], ["Si", 0.9999, 0.005, 0.9982], ["Si", 0.1762, 0.3435, 0.9983], ["Si", 0.3403, 0.6714, 0.0016], ["Si", 0.3345, 0.1669, 0.9995], ["Si", 0.497, 0.4988, 0.0023], ["Si", 0.6678, 0.8356, 0.0009], ["Si", 0.5018, 0.0031, 0.0007], ["Si", 0.6685, 0.3376, 0.9983], ["Si", 0.8243, 0.6667, 0.9979], ["Si", 0.838, 0.1746, 0.9998], ["C", 0.171, 0.6716, 0.0138], ["C", 0.334, 0.0018, 0.0144], ["C", 0.1684, 0.1703, 0.012], ["C", 0.3348, 0.5035, 0.0156], ["C", 0.5044, 0.8396, 0.0145], ["C", 0.5017, 0.3326, 0.0136], ["C", 0.665, 0.6678, 0.0148], ["C", 0.8352, 0.005, 0.0132], ["C", 0.6691, 0.1716, 0.0129], ["C", 0.8373, 0.5043, 0.0111], ["C", 0.9975, 0.8344, 0.0114], ["C", 0.0059, 0.3389, 0.0129], ["Si", 0.1671, 0.6672, 0.0544], ["Si", 0.3333, 0.0002, 0.0547], ["Si", 0.1668, 0.1674, 0.0536], ["Si", 0.333, 0.5002, 0.0552], ["Si", 0.5008, 0.8344, 0.0549], ["Si", 0.5003, 0.3326, 0.0544], ["Si", 0.6666, 0.6669, 0.0549], ["Si", 0.834, 0.0012, 0.0542], ["Si", 0.6671, 0.1679, 0.0541], ["Si", 0.8341, 0.5009, 0.0533], ["Si", 0.9991, 0.8334, 0.0535], ["Si", 0.0015, 0.3346, 0.0539], ["C", 0.1667, 0.5, 0.068], ["C", 0.3333, 0.8333, 0.068], ["C", 0.1667, 1.0, 0.068], ["C", 0.3333, 0.3333, 0.068], ["C", 0.5, 0.6667, 0.068], ["C", 0.5, 0.1667, 0.068], ["C", 0.6667, 0.5, 0.068], ["C", 0.8333, 0.8333, 0.068], ["C", 0.6667, 1.0, 0.068], ["C", 0.8333, 0.3333, 0.068], ["C", 0.0, 0.6667, 0.068], ["C", 0.0, 0.1667, 0.068], ["Si", 0.1667, 0.5, 0.109], ["Si", 0.3333, 0.8333, 0.109], ["Si", 0.1667, 1.0, 0.109], ["Si", 0.3333, 0.3333, 0.109], ["Si", 0.5, 0.6667, 0.109], ["Si", 0.5, 0.1667, 0.109], ["Si", 0.6667, 0.5, 0.109], ["Si", 0.8333, 0.8333, 0.109], ["Si", 0.6667, 1.0, 0.109], ["Si", 0.8333, 0.3333, 0.109], ["Si", 0.0, 0.6667, 0.109], ["Si", 0.0, 0.1667, 0.109], ["C", 0.1667, 0.6667, 0.1227], ["C", 0.3333, 0.0, 0.1227], ["C", 0.1667, 0.1667, 0.1227], ["C", 0.3333, 0.5, 0.1227], ["C", 0.5, 0.8333, 0.1227], ["C", 0.5, 0.3333, 0.1227], ["C", 0.6667, 0.6667, 0.1227], ["C", 0.8333, 0.0, 0.1227], ["C", 0.6667, 0.1667, 0.1227], ["C", 0.8333, 0.5, 0.1227], ["C", 0.0, 0.8333, 0.1227], ["C", 0.0, 0.3333, 0.1227], ["Si", 0.1667, 0.6667, 0.1635], ["Si", 0.3333, 0.0, 0.1635], ["Si", 0.1667, 0.1667, 0.1635], ["Si", 0.3333, 0.5, 0.1635], ["Si", 0.5, 0.8333, 0.1635], ["Si", 0.5, 0.3333, 0.1635], ["Si", 0.6667, 0.6667, 0.1635], ["Si", 0.8333, 0.0, 0.1635], ["Si", 0.6667, 0.1667, 0.1635], ["Si", 0.8333, 0.5, 0.1635], ["Si", 0.0, 0.8333, 0.1635], ["Si", 0.0, 0.3333, 0.1635], ["C", 1.0, 0.5, 0.1771], ["C", 0.1667, 0.8333, 0.1771], ["C", 0.0, 0.0, 0.1771], ["C", 0.1667, 0.3333, 0.1771], ["C", 0.3333, 0.6667, 0.1771], ["C", 0.3333, 0.1667, 0.1771], ["C", 0.5, 0.5, 0.1771], ["C", 0.6667, 0.8333, 0.1771], ["C", 0.5, 1.0, 0.1771], ["C", 0.6667, 0.3333, 0.1771], ["C", 0.8333, 0.6667, 0.1771], ["C", 0.8333, 0.1667, 0.1771], ["Si", 1.0, 0.5, 0.2181], ["Si", 0.1667, 0.8333, 0.2181], ["Si", 0.0, 0.0, 0.2181], ["Si", 0.1667, 0.3333, 0.2181], ["Si", 0.3333, 0.6667, 0.2181], ["Si", 0.3333, 0.1667, 0.2181], ["Si", 0.5, 0.5, 0.2181], ["Si", 0.6667, 0.8333, 0.2181], ["Si", 0.5, 1.0, 0.2181], ["Si", 0.6667, 0.3333, 0.2181], ["Si", 0.8333, 0.6667, 0.2181], ["Si", 0.8333, 0.1667, 0.2181], ["C", 0.1667, 0.6667, 0.2317], ["C", 0.3333, 0.0, 0.2317], ["C", 0.1667, 0.1667, 0.2317], ["C", 0.3333, 0.5, 0.2317], ["C", 0.5, 0.8333, 0.2317], ["C", 0.5, 0.3333, 0.2317], ["C", 0.6667, 0.6667, 0.2317], ["C", 0.8333, 0.0, 0.2317], ["C", 0.6667, 0.1667, 0.2317], ["C", 0.8333, 0.5, 0.2317], ["C", 0.0, 0.8333, 0.2317], ["C", 0.0, 0.3333, 0.2317], ["H", 0.1667, 0.6667, 0.2549], ["H", 0.3333, 0.0, 0.2549], ["H", 0.1667, 0.1667, 0.2549], ["H", 0.3333, 0.5, 0.2549], ["H", 0.5, 0.8333, 0.2549], ["H", 0.5, 0.3333, 0.2549], ["H", 0.6667, 0.6667, 0.2549], ["H", 0.8333, 0.0, 0.2549], ["H", 0.6667, 0.1667, 0.2549], ["H", 0.8333, 0.5, 0.2549], ["H", 0.0, 0.8333, 0.2549], ["H", 0.0, 0.3333, 0.2549], ["O", 0.7878, 0.1226, 0.628], ["Si", 0.8993, 0.8234, 0.7952], ["O", 0.2867, 0.9771, 0.6733], ["O", 0.1791, 0.3538, 0.628], ["O", 0.0919, 0.8757, 0.8706], ["O", 0.5433, 0.1149, 0.8616], ["O", 0.492, 0.2468, 0.6801], ["Si", 0.6668, 0.3346, 0.9281], ["O", 0.7566, 0.4777, 0.6751], ["Si", 0.645, 0.9795, 0.6418], ["O", 0.8144, 0.7292, 0.7221], ["O", 0.9917, 0.0109, 0.9629], ["Si", 0.9448, 0.9931, 0.9292], ["O", 0.8638, 0.2061, 0.7198], ["O", 0.2021, 0.3722, 0.9637], ["O", 0.7324, 0.2259, 0.6745], ["O", 0.0507, 0.0977, 0.8558], ["Si", 0.6954, 0.7226, 0.9435], ["O", 0.7076, 0.8926, 0.7248], ["Si", 0.7845, 0.5299, 0.8775], ["O", 0.3558, 0.1617, 0.6286], ["O", 0.5972, 0.6677, 0.7625], ["O", 0.2253, 0.6017, 0.8223], ["Ge", 0.3722, 0.5384, 0.9467], ["O", 0.9482, 0.5941, 0.865], ["Si", 0.3505, 0.5743, 0.7094], ["O", 0.1827, 0.8468, 0.9644], ["O", 0.97, 0.1878, 0.6694], ["O", 0.6546, 0.8429, 0.6275], ["O", 0.3437, 0.9775, 0.9124], ["O", 0.0903, 0.8583, 0.7336], ["Ge", 0.1056, 0.7281, 0.882], ["O", 0.7676, 0.2512, 0.8232], ["O", 0.8445, 0.1935, 0.9649], ["O", 0.3039, 0.1468, 0.8708], ["O", 0.9807, 0.9794, 0.6941], ["O", 0.544, 0.6346, 0.9254], ["O", 0.1892, 0.6964, 0.682], ["O", 0.7696, 0.2006, 0.7704], ["O", 0.508, 0.2468, 0.816], ["O", 0.7726, 0.487, 0.9114], ["Si", 0.5818, 0.9065, 0.7093], ["Ge", 0.3375, 0.996, 0.95], ["O", 0.6687, 0.3463, 0.9627], ["O", 0.2833, 0.771, 0.8699], ["O", 0.8169, 0.6416, 0.6278], ["Si", 0.0522, 0.7173, 0.7546], ["O", 0.8758, 0.0885, 0.9175], ["Ge", 0.3354, 0.5065, 0.6414], ["O", 0.9921, 0.5919, 0.7293], ["O", 0.0927, 0.0469, 0.9108], ["O", 0.6243, 0.947, 0.6757], ["O", 0.9557, 0.4989, 0.6293], ["O", 0.4114, 0.4888, 0.7281], ["Si", 0.4179, 0.3314, 0.8109], ["Si", 0.8805, 0.2617, 0.798], ["O", 0.2423, 0.2375, 0.814], ["O", 0.7639, 0.7348, 0.817], ["Si", 0.9727, 0.8349, 0.7075], ["Si", 0.8543, 0.2156, 0.9304], ["O", 0.6869, 0.394, 0.8569], ["Si", 0.7221, 0.1886, 0.737], ["O", 0.2525, 0.5396, 0.9195], ["O", 0.0076, 0.0156, 0.6331], ["O", 0.1761, 0.6956, 0.7715], ["O", 0.1914, 0.5256, 0.7217], ["O", 0.2167, 0.1815, 0.6712], ["O", 0.4931, 0.0042, 0.965], ["Ge", 0.3528, 0.6937, 0.8482], ["O", 0.4822, 0.4846, 0.9676], ["Si", 0.6284, 0.2481, 0.8385], ["O", 0.5779, 0.0361, 0.7271], ["Si", 0.0425, 0.0881, 0.6664], ["O", 0.4833, 0.4966, 0.6273], ["O", 0.6844, 0.3106, 0.724], ["O", 0.8489, 0.8886, 0.769], ["O", 0.1583, 0.8117, 0.63], ["O", 0.5081, 0.9879, 0.6278], ["O", 0.9612, 0.1717, 0.8077], ["Si", 0.6596, 0.3153, 0.6891], ["O", 0.7064, 0.2099, 0.9193], ["O", 0.6727, 0.8303, 0.9658], ["O", 0.311, 0.5408, 0.7758], ["O", 0.4391, 0.7492, 0.7113], ["O", 0.0162, 0.4229, 0.7892], ["Si", 0.0727, 0.1227, 0.8212], ["O", 0.7159, 0.6358, 0.8725], ["Si", 0.1801, 0.5619, 0.7881], ["Si", 0.7363, 0.7877, 0.7445], ["O", 0.9457, 0.7124, 0.7805], ["O", 0.4488, 0.3896, 0.7777], ["O", 0.7838, 0.6592, 0.9632], ["O", 0.6743, 0.3512, 0.626], ["O", 0.9779, 0.3695, 0.9178], ["Si", 0.4407, 0.52, 0.7622], ["O", 0.3449, 0.5141, 0.6777], ["O", 0.4803, 0.4769, 0.8311], ["O", 0.334, 0.1488, 0.9639], ["O", 0.5311, 0.7405, 0.8478], ["O", 0.3596, 0.6751, 0.9669], ["Si", 0.1628, 0.8142, 0.665], ["O", 0.0953, 0.6635, 0.9164], ["O", 0.0393, 0.5227, 0.9635], ["O", 0.004, 0.7703, 0.6781], ["O", 0.0368, 0.9653, 0.8085], ["O", 0.9867, 0.4315, 0.6841], ["Ge", 0.4365, 0.1286, 0.8894], ["Si", 0.8911, 0.2585, 0.6864], ["Si", 0.8063, 0.4954, 0.6415], ["O", 0.8253, 0.8277, 0.9212], ["Si", 0.0851, 0.5661, 0.7045], ["O", 0.5101, 0.2764, 0.9127], ["Si", 0.0994, 0.5244, 0.9308], ["Si", 0.1326, 0.0412, 0.8776], ["O", 0.3332, 0.6579, 0.627], ["Si", 0.3422, 0.1432, 0.6636], ["Ge", 0.6265, 0.6426, 0.8421]]}, "structure_after_r2scan": {"lattice_angstrom": [[9.228, 5.328, 0.0], [-9.228, 5.328, 0.0], [0.0, 0.0, 46.188]], "sites_fractional": [["Si", 0.9902, 0.4963, 0.5942], ["Si", 0.1634, 0.8261, 0.5945], ["Si", 1.0, 0.9999, 0.5966], ["Si", 0.165, 0.3327, 0.5932], ["Si", 0.3311, 0.664, 0.5917], ["Si", 0.3354, 0.1632, 0.5939], ["Si", 0.497, 0.4959, 0.5918], ["Si", 0.6629, 0.8295, 0.5924], ["Si", 0.4963, 0.995, 0.5925], ["Si", 0.664, 0.3312, 0.5912], ["Si", 0.8284, 0.662, 0.5929], ["Si", 0.8232, 0.1564, 0.5938], ["C", 0.1614, 0.6609, 0.5803], ["C", 0.3289, 0.9941, 0.5804], ["C", 0.1662, 0.1644, 0.5816], ["C", 0.3304, 0.4971, 0.5784], ["C", 0.4971, 0.8302, 0.5785], ["C", 0.4969, 0.3296, 0.5791], ["C", 0.6641, 0.6642, 0.5797], ["C", 0.8338, 0.9963, 0.5802], ["C", 0.6623, 0.1631, 0.5792], ["C", 0.8302, 0.4984, 0.578], ["C", 0.9983, 0.8322, 0.582], ["C", 0.9934, 0.3282, 0.582], ["Si", 0.1652, 0.6654, 0.539], ["Si", 0.3324, 0.9987, 0.5391], ["Si", 0.1664, 0.1659, 0.5396], ["Si", 0.3328, 0.4994, 0.5382], ["Si", 0.4994, 0.8328, 0.5383], ["Si", 0.4991, 0.3325, 0.5385], ["Si", 0.6663, 0.6664, 0.5386], ["Si", 0.8342, 0.9994, 0.5392], ["Si", 0.666, 0.166, 0.5386], ["Si", 0.8332, 0.5, 0.5381], ["Si", 0.9998, 0.8336, 0.5397], ["Si", 0.9983, 0.3323, 0.5396], ["C", 0.1667, 0.5, 0.5253], ["C", 0.3333, 0.8333, 0.5253], ["C", 0.1667, 1.0, 0.5253], ["C", 0.3333, 0.3333, 0.5253], ["C", 0.5, 0.6667, 0.5253], ["C", 0.5, 0.1667, 0.5253], ["C", 0.6667, 0.5, 0.5253], ["C", 0.8333, 0.8333, 0.5253], ["C", 0.6667, 1.0, 0.5253], ["C", 0.8333, 0.3333, 0.5253], ["C", 0.0, 0.6667, 0.5253], ["C", 0.0, 0.1667, 0.5253], ["Si", 0.1667, 0.5, 0.4843], ["Si", 0.3333, 0.8333, 0.4843], ["Si", 0.1667, 1.0, 0.4843], ["Si", 0.3333, 0.3333, 0.4843], ["Si", 0.5, 0.6667, 0.4843], ["Si", 0.5, 0.1667, 0.4843], ["Si", 0.6667, 0.5, 0.4843], ["Si", 0.8333, 0.8333, 0.4843], ["Si", 0.6667, 1.0, 0.4843], ["Si", 0.8333, 0.3333, 0.4843], ["Si", 0.0, 0.6667, 0.4843], ["Si", 0.0, 0.1667, 0.4843], ["C", 0.1667, 0.6667, 0.4706], ["C", 0.3333, 0.0, 0.4706], ["C", 0.1667, 0.1667, 0.4706], ["C", 0.3333, 0.5, 0.4706], ["C", 0.5, 0.8333, 0.4706], ["C", 0.5, 0.3333, 0.4706], ["C", 0.6667, 0.6667, 0.4706], ["C", 0.8333, 0.0, 0.4706], ["C", 0.6667, 0.1667, 0.4706], ["C", 0.8333, 0.5, 0.4706], ["C", 0.0, 0.8333, 0.4706], ["C", 0.0, 0.3333, 0.4706], ["Si", 0.1667, 0.6667, 0.4298], ["Si", 0.3333, 0.0, 0.4298], ["Si", 0.1667, 0.1667, 0.4298], ["Si", 0.3333, 0.5, 0.4298], ["Si", 0.5, 0.8333, 0.4298], ["Si", 0.5, 0.3333, 0.4298], ["Si", 0.6667, 0.6667, 0.4298], ["Si", 0.8333, 0.0, 0.4298], ["Si", 0.6667, 0.1667, 0.4298], ["Si", 0.8333, 0.5, 0.4298], ["Si", 0.0, 0.8333, 0.4298], ["Si", 0.0, 0.3333, 0.4298], ["C", 1.0, 0.5, 0.4163], ["C", 0.1667, 0.8333, 0.4163], ["C", 0.0, 0.0, 0.4163], ["C", 0.1667, 0.3333, 0.4163], ["C", 0.3333, 0.6667, 0.4163], ["C", 0.3333, 0.1667, 0.4163], ["C", 0.5, 0.5, 0.4163], ["C", 0.6667, 0.8333, 0.4163], ["C", 0.5, 1.0, 0.4163], ["C", 0.6667, 0.3333, 0.4163], ["C", 0.8333, 0.6667, 0.4163], ["C", 0.8333, 0.1667, 0.4163], ["Si", 1.0, 0.5, 0.3753], ["Si", 0.1667, 0.8333, 0.3753], ["Si", 0.0, 0.0, 0.3753], ["Si", 0.1667, 0.3333, 0.3753], ["Si", 0.3333, 0.6667, 0.3753], ["Si", 0.3333, 0.1667, 0.3753], ["Si", 0.5, 0.5, 0.3753], ["Si", 0.6667, 0.8333, 0.3753], ["Si", 0.5, 1.0, 0.3753], ["Si", 0.6667, 0.3333, 0.3753], ["Si", 0.8333, 0.6667, 0.3753], ["Si", 0.8333, 0.1667, 0.3753], ["C", 0.1667, 0.6667, 0.3616], ["C", 0.3333, 0.0, 0.3616], ["C", 0.1667, 0.1667, 0.3616], ["C", 0.3333, 0.5, 0.3616], ["C", 0.5, 0.8333, 0.3616], ["C", 0.5, 0.3333, 0.3616], ["C", 0.6667, 0.6667, 0.3616], ["C", 0.8333, 0.0, 0.3616], ["C", 0.6667, 0.1667, 0.3616], ["C", 0.8333, 0.5, 0.3616], ["C", 0.0, 0.8333, 0.3616], ["C", 0.0, 0.3333, 0.3616], ["H", 0.1667, 0.6667, 0.3384], ["H", 0.3333, 0.0, 0.3384], ["H", 0.1667, 0.1667, 0.3384], ["H", 0.3333, 0.5, 0.3384], ["H", 0.5, 0.8333, 0.3384], ["H", 0.5, 0.3333, 0.3384], ["H", 0.6667, 0.6667, 0.3384], ["H", 0.8333, 0.0, 0.3384], ["H", 0.6667, 0.1667, 0.3384], ["H", 0.8333, 0.5, 0.3384], ["H", 0.0, 0.8333, 0.3384], ["H", 0.0, 0.3333, 0.3384], ["Si", 0.0101, 0.5057, 0.9989], ["Si", 0.1685, 0.8351, 0.0004], ["Si", 0.0005, 0.0042, 0.9985], ["Si", 0.176, 0.3424, 0.9986], ["Si", 0.3406, 0.6706, 0.0017], ["Si", 0.3355, 0.1665, 0.9998], ["Si", 0.4977, 0.4983, 0.0026], ["Si", 0.6684, 0.8347, 0.0011], ["Si", 0.5025, 0.0018, 0.0011], ["Si", 0.6693, 0.337, 0.9988], ["Si", 0.8251, 0.666, 0.9984], ["Si", 0.8383, 0.1733, 0.0002], ["C", 0.1712, 0.6708, 0.0137], ["C", 0.3346, 0.0011, 0.0145], ["C", 0.169, 0.1697, 0.012], ["C", 0.3352, 0.5028, 0.0157], ["C", 0.5048, 0.8383, 0.0145], ["C", 0.5025, 0.3324, 0.0137], ["C", 0.6655, 0.6671, 0.0149], ["C", 0.8358, 0.0043, 0.0131], ["C", 0.6698, 0.1708, 0.0129], ["C", 0.8379, 0.5038, 0.0113], ["C", 0.998, 0.8339, 0.0115], ["C", 0.0057, 0.3378, 0.013], ["Si", 0.1673, 0.6671, 0.0544], ["Si", 0.3334, 0.0001, 0.0547], ["Si", 0.1669, 0.1673, 0.0537], ["Si", 0.3331, 0.5002, 0.0552], ["Si", 0.5009, 0.8341, 0.0549], ["Si", 0.5004, 0.3325, 0.0545], ["Si", 0.6664, 0.6667, 0.0549], ["Si", 0.834, 0.0009, 0.0542], ["Si", 0.6671, 0.1676, 0.0542], ["Si", 0.8342, 0.5008, 0.0535], ["Si", 0.9991, 0.8332, 0.0536], ["Si", 0.0015, 0.3344, 0.054], ["C", 0.1667, 0.5, 0.068], ["C", 0.3333, 0.8333, 0.068], ["C", 0.1667, 1.0, 0.068], ["C", 0.3333, 0.3333, 0.068], ["C", 0.5, 0.6667, 0.068], ["C", 0.5, 0.1667, 0.068], ["C", 0.6667, 0.5, 0.068], ["C", 0.8333, 0.8333, 0.068], ["C", 0.6667, 1.0, 0.068], ["C", 0.8333, 0.3333, 0.068], ["C", 0.0, 0.6667, 0.068], ["C", 0.0, 0.1667, 0.068], ["Si", 0.1667, 0.5, 0.109], ["Si", 0.3333, 0.8333, 0.109], ["Si", 0.1667, 1.0, 0.109], ["Si", 0.3333, 0.3333, 0.109], ["Si", 0.5, 0.6667, 0.109], ["Si", 0.5, 0.1667, 0.109], ["Si", 0.6667, 0.5, 0.109], ["Si", 0.8333, 0.8333, 0.109], ["Si", 0.6667, 1.0, 0.109], ["Si", 0.8333, 0.3333, 0.109], ["Si", 0.0, 0.6667, 0.109], ["Si", 0.0, 0.1667, 0.109], ["C", 0.1667, 0.6667, 0.1227], ["C", 0.3333, 0.0, 0.1227], ["C", 0.1667, 0.1667, 0.1227], ["C", 0.3333, 0.5, 0.1227], ["C", 0.5, 0.8333, 0.1227], ["C", 0.5, 0.3333, 0.1227], ["C", 0.6667, 0.6667, 0.1227], ["C", 0.8333, 0.0, 0.1227], ["C", 0.6667, 0.1667, 0.1227], ["C", 0.8333, 0.5, 0.1227], ["C", 0.0, 0.8333, 0.1227], ["C", 0.0, 0.3333, 0.1227], ["Si", 0.1667, 0.6667, 0.1635], ["Si", 0.3333, 0.0, 0.1635], ["Si", 0.1667, 0.1667, 0.1635], ["Si", 0.3333, 0.5, 0.1635], ["Si", 0.5, 0.8333, 0.1635], ["Si", 0.5, 0.3333, 0.1635], ["Si", 0.6667, 0.6667, 0.1635], ["Si", 0.8333, 0.0, 0.1635], ["Si", 0.6667, 0.1667, 0.1635], ["Si", 0.8333, 0.5, 0.1635], ["Si", 0.0, 0.8333, 0.1635], ["Si", 0.0, 0.3333, 0.1635], ["C", 1.0, 0.5, 0.1771], ["C", 0.1667, 0.8333, 0.1771], ["C", 0.0, 0.0, 0.1771], ["C", 0.1667, 0.3333, 0.1771], ["C", 0.3333, 0.6667, 0.1771], ["C", 0.3333, 0.1667, 0.1771], ["C", 0.5, 0.5, 0.1771], ["C", 0.6667, 0.8333, 0.1771], ["C", 0.5, 1.0, 0.1771], ["C", 0.6667, 0.3333, 0.1771], ["C", 0.8333, 0.6667, 0.1771], ["C", 0.8333, 0.1667, 0.1771], ["Si", 1.0, 0.5, 0.2181], ["Si", 0.1667, 0.8333, 0.2181], ["Si", 0.0, 0.0, 0.2181], ["Si", 0.1667, 0.3333, 0.2181], ["Si", 0.3333, 0.6667, 0.2181], ["Si", 0.3333, 0.1667, 0.2181], ["Si", 0.5, 0.5, 0.2181], ["Si", 0.6667, 0.8333, 0.2181], ["Si", 0.5, 1.0, 0.2181], ["Si", 0.6667, 0.3333, 0.2181], ["Si", 0.8333, 0.6667, 0.2181], ["Si", 0.8333, 0.1667, 0.2181], ["C", 0.1667, 0.6667, 0.2317], ["C", 0.3333, 0.0, 0.2317], ["C", 0.1667, 0.1667, 0.2317], ["C", 0.3333, 0.5, 0.2317], ["C", 0.5, 0.8333, 0.2317], ["C", 0.5, 0.3333, 0.2317], ["C", 0.6667, 0.6667, 0.2317], ["C", 0.8333, 0.0, 0.2317], ["C", 0.6667, 0.1667, 0.2317], ["C", 0.8333, 0.5, 0.2317], ["C", 0.0, 0.8333, 0.2317], ["C", 0.0, 0.3333, 0.2317], ["H", 0.1667, 0.6667, 0.2549], ["H", 0.3333, 0.0, 0.2549], ["H", 0.1667, 0.1667, 0.2549], ["H", 0.3333, 0.5, 0.2549], ["H", 0.5, 0.8333, 0.2549], ["H", 0.5, 0.3333, 0.2549], ["H", 0.6667, 0.6667, 0.2549], ["H", 0.8333, 0.0, 0.2549], ["H", 0.6667, 0.1667, 0.2549], ["H", 0.8333, 0.5, 0.2549], ["H", 0.0, 0.8333, 0.2549], ["H", 0.0, 0.3333, 0.2549], ["O", 0.7863, 0.1187, 0.6285], ["Si", 0.8989, 0.8073, 0.7943], ["O", 0.2868, 0.9716, 0.6737], ["O", 0.1806, 0.352, 0.6288], ["O", 0.1057, 0.8734, 0.8708], ["O", 0.55, 0.1125, 0.8626], ["O", 0.4936, 0.239, 0.6805], ["Si", 0.6706, 0.3325, 0.9287], ["O", 0.7597, 0.4707, 0.6754], ["Si", 0.6429, 0.9746, 0.6418], ["O", 0.8205, 0.7164, 0.7215], ["O", 0.9937, 0.0095, 0.963], ["Si", 0.9471, 0.9894, 0.9294], ["O", 0.8712, 0.2053, 0.7201], ["O", 0.202, 0.3716, 0.9638], ["O", 0.7351, 0.2184, 0.6753], ["O", 0.0548, 0.0875, 0.8554], ["Si", 0.6968, 0.7203, 0.9437], ["O", 0.7188, 0.8843, 0.7225], ["Si", 0.7928, 0.5254, 0.8776], ["O", 0.3581, 0.1583, 0.6287], ["O", 0.6001, 0.6583, 0.7606], ["O", 0.232, 0.6007, 0.8221], ["Ge", 0.3737, 0.5361, 0.947], ["O", 0.9576, 0.5907, 0.8656], ["Si", 0.357, 0.5652, 0.7094], ["O", 0.1828, 0.8463, 0.9646], ["O", 0.9668, 0.1723, 0.6702], ["O", 0.6542, 0.8394, 0.6277], ["O", 0.3483, 0.9762, 0.9129], ["O", 0.0947, 0.8466, 0.7332], ["Ge", 0.1139, 0.7248, 0.883], ["O", 0.7739, 0.2415, 0.8238], ["O", 0.8465, 0.1908, 0.9651], ["O", 0.3096, 0.1459, 0.8715], ["O", 0.9881, 0.9674, 0.6933], ["O", 0.5459, 0.632, 0.9254], ["O", 0.1995, 0.6923, 0.6819], ["O", 0.7749, 0.1953, 0.7707], ["O", 0.5144, 0.2382, 0.8164], ["O", 0.7781, 0.4832, 0.9114], ["Si", 0.5866, 0.897, 0.7096], ["Ge", 0.339, 0.994, 0.9507], ["O", 0.6709, 0.345, 0.9631], ["O", 0.2919, 0.7622, 0.8707], ["O", 0.8152, 0.6382, 0.6283], ["Si", 0.056, 0.7049, 0.7538], ["O", 0.8792, 0.086, 0.9176], ["Ge", 0.339, 0.505, 0.6411], ["O", 0.9974, 0.5796, 0.7285], ["O", 0.0943, 0.0409, 0.9107], ["O", 0.6158, 0.938, 0.6757], ["O", 0.9567, 0.4977, 0.6295], ["O", 0.4083, 0.4712, 0.7282], ["Si", 0.421, 0.3191, 0.8112], ["Si", 0.8856, 0.252, 0.7983], ["O", 0.2453, 0.2208, 0.8133], ["O", 0.7607, 0.7143, 0.8154], ["Si", 0.9781, 0.8228, 0.7067], ["Si", 0.8561, 0.2117, 0.9307], ["O", 0.6972, 0.392, 0.8562], ["Si", 0.7275, 0.1823, 0.7372], ["O", 0.2538, 0.5346, 0.9195], ["O", 0.0097, 0.0094, 0.6329], ["O", 0.1802, 0.6845, 0.771], ["O", 0.1961, 0.5148, 0.7207], ["O", 0.2189, 0.1766, 0.6715], ["O", 0.4934, 0.0006, 0.9654], ["Ge", 0.3574, 0.6841, 0.8485], ["O", 0.4826, 0.483, 0.9678], ["Si", 0.6358, 0.2423, 0.839], ["O", 0.5865, 0.0249, 0.7288], ["Si", 0.0452, 0.079, 0.6659], ["O", 0.4854, 0.4936, 0.6272], ["O", 0.6845, 0.3005, 0.7243], ["O", 0.8507, 0.8749, 0.7681], ["O", 0.1632, 0.8092, 0.6297], ["O", 0.5068, 0.9847, 0.628], ["O", 0.9642, 0.1597, 0.8077], ["Si", 0.6618, 0.3083, 0.6892], ["O", 0.708, 0.2063, 0.9197], ["O", 0.674, 0.828, 0.9658], ["O", 0.3176, 0.5318, 0.7765], ["O", 0.4465, 0.7392, 0.7144], ["O", 0.0233, 0.413, 0.7901], ["Si", 0.0747, 0.1083, 0.8207], ["O", 0.7239, 0.6314, 0.8722], ["Si", 0.1856, 0.5529, 0.788], ["Si", 0.7411, 0.7771, 0.7429], ["O", 0.949, 0.6988, 0.7797], ["O", 0.4573, 0.3844, 0.7785], ["O", 0.7845, 0.6572, 0.9636], ["O", 0.675, 0.3481, 0.6263], ["O", 0.9794, 0.3661, 0.9181], ["Si", 0.4449, 0.5096, 0.7619], ["O", 0.3657, 0.5193, 0.6772], ["O", 0.4781, 0.4606, 0.8326], ["O", 0.3371, 0.148, 0.964], ["O", 0.5338, 0.7267, 0.8478], ["O", 0.3592, 0.6722, 0.9668], ["Si", 0.1689, 0.8074, 0.6644], ["O", 0.1008, 0.6616, 0.9173], ["O", 0.0383, 0.5189, 0.9638], ["O", 0.0081, 0.7548, 0.6778], ["O", 0.033, 0.9486, 0.8086], ["O", 0.9946, 0.424, 0.6828], ["Ge", 0.442, 0.1274, 0.8902], ["Si", 0.8949, 0.2518, 0.6863], ["Si", 0.807, 0.4926, 0.6415], ["O", 0.8275, 0.8245, 0.9214], ["Si", 0.0923, 0.5582, 0.7033], ["O", 0.5152, 0.277, 0.9129], ["Si", 0.1016, 0.5194, 0.9317], ["Si", 0.1388, 0.0368, 0.8779], ["O", 0.3342, 0.6553, 0.6274], ["Si", 0.3441, 0.1381, 0.6634], ["Ge", 0.6288, 0.6269, 0.8418]]}, "definitions": "The barrier for holes is the channel's valence edge less the insulator's, and that for electrons is the insulator's conduction edge less the channel's. By our own rule, the glass's valence edge passes over one filled level for every 20 anions, which in oxides usually puts it 0.2 to 0.7 eV under the highest, and with nitrogen can put it further. Its conduction edge passes over up to as many empty levels that are spread over fewer than ten atoms.", "run_times": ["r²SCAN and HSE06 on the channel's crystal (8 atoms): 8 s on 16 vCPUs (Intel Xeon).", "melt, quench and vibrations of the glass with PET-MAD, 6 runs (120 atoms): 2,476 to 2,564 s each on 4 vCPUs (AMD EPYC).", "r²SCAN relaxation of the glass in the DFT code, 5 runs (120 atoms): 98 to 581 s each on 16 vCPUs (AMD EPYC, Intel Xeon).", "levels of the glass in the DFT code, once with HSE06 and twice with dielectric-dependent PBE0, 5 runs (120 atoms): 268 to 457 s each on 16 vCPUs (AMD EPYC, Intel Xeon).", "r²SCAN relaxation of the glass in the DFT code, with no result: 325 s on 16 vCPUs (AMD EPYC).", "melt and quench of the insulator on the channel with PET-MAD, 10 runs (285 atoms): 797 to 1,622 s each on 16 vCPUs (AMD EPYC, Intel Xeon).", "r²SCAN relaxation of the stack in the DFT code, 10 runs (381 atoms): 174 to 792 s each on 16 vCPUs (AMD EPYC, Intel Xeon)."]}